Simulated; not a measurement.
{"material": "amorphous Zr₇₂Ti₁₈N₁₀", "nominal_atomic_percent": {"N": 10.0, "Ti": 18.0, "Zr": 72.0}, "how_its_cells_were_made": "The learned potential PET-MAD-S 1.6 cooled 6 melts of about 100 atoms (starting temperature 3200 to 3400 K) at 73 to 680 K/ps, with its pressure corrected to DFT's, to 45% of their starting temperature, and then to 300 K in a few ps. VASP, in r²SCAN at one k-point, without spin, then relaxed each glass's atoms and volume at 0 K. Springs keep nitrogen atoms from pairing while a cell is hot, so a real melt might lose that nitrogen as gas. So fast a quench leaves more disorder than a real glass has, and the composition may really crystallise or unmix.", "cell": "Number 5 of 6. One cell's values scatter about the glass's.", "atoms_in_the_cell": {"N": 10, "Ti": 18, "Zr": 72}, "structure": {"method": "A learned potential's quench, relaxed in r²SCAN by VASP.", "cubic_cell_side_angstrom": 12.703, "positions_angstrom": {"N": [[10.11, 2.99, 10.19], [5.98, 9.0, 9.09], [5.17, 7.25, 3.39], [7.13, 12.35, 4.61], [1.42, 11.03, 10.89], [7.13, 8.41, 5.22], [7.84, 1.54, 8.37], [1.63, 12.61, 4.51], [5.65, 7.22, 11.15], [4.25, 11.42, 12.24]], "Ti": [[7.45, 10.41, 9.2], [7.26, 11.26, 2.9], [6.61, 7.4, 0.15], [2.46, 10.47, 12.64], [10.35, 10.15, 9.59], [10.99, 2.12, 4.75], [3.38, 3.39, 2.49], [9.41, 8.68, 7.9], [10.65, 3.14, 2.21], [4.53, 10.12, 8.2], [8.99, 12.51, 8.55], [0.81, 8.12, 0.68], [10.28, 2.71, 12.27], [0.13, 2.97, 0.45], [0.26, 10.61, 1.72], [7.8, 3.18, 2.75], [10.94, 6.07, 7.54], [6.66, 8.28, 7.25]], "Zr": [[5.43, 3.46, 4.78], [4.52, 2.04, 10.39], [5.53, 5.54, 1.99], [4.75, 5.76, 7.01], [9.62, 2.84, 8.01], [11.37, 5.44, 0.48], [3.69, 6.82, 12.21], [6.58, 6.26, 4.86], [3.58, 0.69, 0.57], [12.1, 4.09, 10.2], [8.81, 6.07, 2.45], [7.75, 9.96, 0.13], [4.53, 7.3, 9.24], [6.32, 3.16, 8.07], [8.17, 4.64, 0.3], [0.79, 0.32, 11.84], [1.45, 2.02, 9.29], [10.82, 5.09, 4.35], [0.68, 3.64, 3.79], [2.23, 11.35, 6.39], [0.47, 11.6, 8.95], [2.69, 8.3, 6.71], [11.25, 1.09, 9.87], [1.32, 8.67, 3.85], [3.45, 6.11, 4.32], [1.19, 0.97, 2.41], [12.36, 3.79, 6.86], [5.91, 0.92, 3.08], [11.32, 7.25, 10.24], [5.24, 11.8, 5.61], [5.11, 10.7, 1.41], [3.83, 1.18, 7.51], [12.31, 11.87, 4.13], [5.1, 9.54, 11.16], [9.49, 11.93, 11.44], [2.82, 11.14, 3.37], [3.35, 1.29, 4.59], [3.27, 4.49, 9.51], [12.55, 8.66, 7.94], [12.24, 10.1, 11.68], [9.2, 7.5, 5.41], [11.22, 9.52, 5.5], [5.73, 2.82, 0.39], [8.0, 2.08, 10.55], [1.53, 5.9, 1.99], [6.2, 12.4, 11.81], [8.21, 0.86, 1.0], [7.52, 1.11, 6.17], [9.89, 8.01, 12.69], [2.6, 3.75, 6.42], [7.64, 7.81, 10.19], [11.21, 0.33, 1.22], [4.9, 8.94, 4.89], [2.75, 3.65, 12.35], [7.21, 8.5, 2.97], [9.22, 5.03, 10.45], [9.89, 10.32, 2.53], [8.47, 3.83, 5.41], [8.0, 10.44, 5.7], [3.35, 11.97, 10.27], [10.88, 12.64, 6.7], [7.96, 5.74, 7.84], [3.77, 8.23, 2.02], [1.19, 6.21, 11.3], [2.09, 9.05, 9.97], [6.04, 5.05, 10.77], [0.28, 6.53, 5.41], [0.78, 1.26, 6.08], [11.42, 7.73, 2.75], [1.24, 6.06, 8.21], [6.14, 0.11, 8.79], [9.15, 0.33, 3.79]]}}, "density": {"method": "The volume that VASP's r²SCAN gave after the learned potential's quench.", "known_error": "Against 31 measured amorphous metals it was 3% high on average, and its root-mean-square error in a change was 9%.", "g_per_cm3": 6.13}, "resistivity": {"method": "Calculated by the Kubo–Greenwood formula, in r²SCAN without spin, by our plane-wave PAW DFT code, at 500 eV on a shifted 3×3×3 mesh. The formula's delta function is broadened to a half-width of 0.1 eV at 1/e of its height. The conductivity is averaged over the axes. The structure is VASP's relaxed one, with no thermal motion, so the temperature enters only by the Fermi function. Spin–orbit coupling, localisation beyond the cell, and a real sample's impurities, voids and surfaces are left out.", "known_error": "It narrowly missed our bar on 93 measured amorphous metals with under 40% of Mn, Fe and Co. It was about 10% low on average, and the root-mean-square error of the logarithm was 26% (32% among films), against 53% for one constant. By a split made afterwards, the 71 that are based on transition metals give 21% against 28%, with 83% of clearly different pairs in the right order, where our bar is 85%. All ten that measure over 300 µΩ cm came out at 0.4 to 0.7 of that. Only one of the 93 held nitrogen, and none was a boride or phosphide of an early transition metal.", "at_300_k_microohm_cm": 178.0, "at_other_broadenings_microohm_cm": {"0.05 eV": 183.0, "0.2 eV": 178.0, "0.4 eV": 166.0}, "notes_on_the_results": {"cautions": ["Among the checked alloys that were calculated at 100 to 200 µΩ cm, one constant did as well as this method (22%), so a small difference from another such alloy may not be real."]}}, "density_of_states": {"method": "Our sums over the same levels, in r²SCAN without spin, by our plane-wave PAW DFT code, each broadened by exp(−x²/s²) with s = 0.15 eV, and counting both spins.", "known_error": "It wasn't checked against measurements. A measured Sommerfeld coefficient is larger than the bare one, by the electrons' coupling to vibrations and spins.", "at_the_fermi_level_per_ev_and_atom": 1.0}, "run_times": ["r²SCAN ground state and Kubo–Greenwood sums in our DFT code (100 atoms): 379 s on 16 vCPUs (AMD EPYC)."]}